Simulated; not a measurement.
{"formula": "Ba2ScInS5", "space_group": "Cmc2_1", "property": "piezoelectric response", "method": {"name": "r²SCAN+rVV10, from the Berry phases and stresses of strained cells, the Born charges and the vibrations at Γ, at 0 K, with the response to a field in r²SCAN", "program": "dft", "known_error": "In our tests of r²SCAN on three crystals like wurtzite, d₃₃ was 2 to 20% from the measured one, and a soft crystal's coefficients, or those whose electrons' and atoms' parts largely cancel, can be much further off."}, "notes": ["The coefficients are the independent ones of one domain, in Voigt's notation, with x along a and y in the plane of a and b. e is for a held strain, and d for a free crystal. Both change sign in the inverted crystal.", "The remaining notes are on the crystal's structure and ground state.", "The gap in r²SCAN+rVV10 is typically 20 to 30% too narrow, by our tests."], "structure": {"cell": {"a": 4.031, "b": 17.85, "c": 12.78}, "sites": [["Ba", "4a", 0, 0.1171, 0], ["Ba", "4a", 0, 0.1361, 0.3744], ["Sc", "4a", 0, 0.2141, 0.6648], ["In", "4a", 0, 0.4469, 0.2399], ["S", "4a", 0, 0.0554, 0.6285], ["S", "4a", 0, 0.2893, 0.0367], ["S", "4a", 0, 0.3112, 0.3048], ["S", "4a", 0, 0.3511, 0.6832], ["S", "4a", 0, 0.4955, 0.9094]], "relaxed_in": "r²SCAN+rVV10", "starting_structure": "a calculated one from the Alexandria database"}, "values": {"largest_longitudinal_e_C_per_m2": 0.26, "largest_longitudinal_d_pC_per_N": 3.7, "largest_shear_d_pC_per_N": 5.8, "size_of_hydrostatic_d_pC_per_N": 3.8, "largest_longitudinal_g_mV_m_per_N": 32.3, "largest_thickness_coupling_k2_percent": 0.7, "largest_shear_thickness_coupling_k2_percent": 0.5, "largest_clamped_film_e31f_C_per_m2": 0.15, "largest_harvesting_figure_GPa": 0.22, "e_C_per_m2": {"e15": 0.02, "e24": 0.11, "e31": -0.04, "e32": 0.25, "e33": 0.23}, "d_pC_per_N": {"d15": 0.6, "d24": 4.4, "d31": -2.3, "d32": 3.5, "d33": 2.6}, "elastic_constants_GPa": {"C11": 103, "C12": 27.2, "C13": 36.5, "C22": 65.1, "C23": 33.5, "C33": 76.6, "C44": 26.0, "C55": 35.7, "C66": 30.9}}, "ground_state": {"method": "r²SCAN+rVV10", "program": "dft", "energy_above_hull_meV_per_atom": 14, "magnetic_order": "none"}, "notes_on_the_results": {"notes": ["The longitudinal e is largest in size along (x, y, z) = (0.00, 0.59, 0.80), at +0.26 C/m². Of that, −0.12 comes from the electrons with the atoms held, and +0.38 from the atoms' shifts.", "A plate's most nearly longitudinal thickness vibration has a coupling k² of up to 0.7%, with the plate's normal along (x, y, z) = (0.00, 0.56, 0.83). Along it, the static permittivity with the cell held is 12.6, and the stiffness against stretching is 79 GPa. A shear thickness vibration's k² is up to 0.5%, with the normal along (x, y, z) = (0.51, 0.45, 0.74). Its motion is along (x, y, z) = (0.75, −0.56, −0.34), with an e of 0.13 C/m² in size and a stiffness at zero field of 29.6 GPa. The static permittivity along that normal is 13.5.", "In a film that its substrate holds in the plane, the transverse coefficient e₃₁,f, which is the charge on its faces for a stretch in the plane, is up to 0.15 C/m² in size, with the film's normal along c. With that normal, e₃₁,f is −0.15 C/m² for a stretch along (x, y, z) = (1.00, 0.00, 0.00), against +0.15 for one across that. Of the −0.15, +0.20 comes from the electrons with the atoms held, and −0.35 from the atoms' shifts. The harvesting figure e₃₁,f²/ε is up to 0.22 GPa, with the normal along c, where the film's relative permittivity is 12.4.", "In size, the largest longitudinal d is 3.7 pC/N, along (x, y, z) = (0.00, 0.71, 0.70). The largest voltage coefficient g of a plate with electrodes on its faces, which is d over the free crystal's permittivity, both along its normal, is 32.3 mV m/N, along (x, y, z) = (0.00, 0.69, 0.72). The largest shear coefficient of any cut is 5.8 pC/N in size, with the field along c, and the shear in the plane normal to the field. The hydrostatic coefficient, which is the polarisation that an equal pressure on all sides gives, is 3.8 pC/N in size. For a field along the polar axis, in whichever sense gives the larger result, the least of the three principal strain coefficients is −2.3 pC/N."]}, "run_times": {"this_property": ["r²SCAN+rVV10 finite-difference Γ-point phonons with their ground state (18 atoms, 40 k-points): 4.0 min on 16 vCPUs (Intel Xeon).", "r²SCAN DFPT permittivity and Born charges with their ground state (18 atoms, 40 k-points, further k-points of its own for the field's response): 39 s on 16 vCPUs (AMD EPYC).", "r²SCAN+rVV10 single point with Berry-phase polarisation (18 atoms, 72 k-points): 48 s on 4 vCPUs (Intel Xeon).", "r²SCAN+rVV10 single point with Berry-phase polarisation, 6 runs (18 atoms, 72 k-points): 10 to 42 s each on 16 vCPUs, summing to 2.1 min.", "Together these used 1.9 vCPU-hours."]}}